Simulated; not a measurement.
{"formula": "V3O7", "space_group": "P1", "property": "Bader charges", "method": {"name": "r²SCAN+U+rVV10 (U = 1 eV on V), with Bader's analysis of the density", "program": "our DFT code", "known_error": "In our tests on over 100 crystals, our DFT code's and VASP's mean charges of an element differed by 0.01 e in the median, and by about 0.3 e at most, in perchlorates, where our DFT code's match a calculation with all the electrons."}, "notes": ["Sites are numbered by element in the order of the structure's list, and are given only where an element's atoms differ by 0.05 e or more.", "A Bader charge is not an oxidation state: in a salt it's usually smaller, and in an alloy it also counts how the atoms share the space.", "Our own script averages the atoms' charges, and gives any maximum of the density on a bond between two like atoms of a non-metal or metalloid to those atoms.", "The remaining notes are on the crystal's structure and ground state.", "r²SCAN+U+rVV10 can choose the wrong magnetic order, or give one to a crystal that really has none.", "A U can give moments to a compound with one d electron that really has none, as it does the metal SrVO₃, and VO₂, whose ions really pair."], "caution": "The crystal's structure or ground state is in some doubt; see the notes after the results.", "structure": {"cell": {"a": 9.545, "b": 10.013, "c": 10.137, "alpha": 61.38, "beta": 84.43, "gamma": 81.53}, "sites": [["V", "1a", 0, 0, 0], ["V", "1a", 0.0229, 0.5105, 0.5143], ["V", "1a", 0.0804, 0.4747, 0.0275], ["V", "1a", 0.1378, 0.8082, 0.3682], ["V", "1a", 0.1885, 0.8518, 0.8483], ["V", "1a", 0.2206, 0.3231, 0.3216], ["V", "1a", 0.2942, 0.9831, 0.0899], ["V", "1a", 0.3294, 0.4324, 0.5072], ["V", "1a", 0.3699, 0.5608, 0.9536], ["V", "1a", 0.4926, 0.7602, 0.4196], ["V", "1a", 0.5346, 0.8977, 0.8425], ["V", "1a", 0.5735, 0.3231, 0.2737], ["V", "1a", 0.6444, 0.994, 0.045], ["V", "1a", 0.6755, 0.4633, 0.5141], ["V", "1a", 0.7234, 0.5147, 0.9905], ["V", "1a", 0.7856, 0.8335, 0.3327], ["V", "1a", 0.8417, 0.8066, 0.8585], ["V", "1a", 0.8645, 0.3295, 0.3529], ["O", "1a", 0.0326, 0.3948, 0.243], ["O", "1a", 0.0676, 0.3559, 0.972], ["O", "1a", 0.0977, 0.9608, 0.1769], ["O", "1a", 0.1108, 0.8813, 0.4745], ["O", "1a", 0.1563, 0.3641, 0.4782], ["O", "1a", 0.1753, 0.652, 0.8896], ["O", "1a", 0.1868, 0.9599, 0.676], ["O", "1a", 0.2039, 0.5991, 0.4896], ["O", "1a", 0.2042, 0.9755, 0.9376], ["O", "1a", 0.2435, 0.1474, 0.3779], ["O", "1a", 0.2715, 0.4188, 0.1157], ["O", "1a", 0.3094, 0.1455, 0.0682], ["O", "1a", 0.3281, 0.8306, 0.2849], ["O", "1a", 0.3606, 0.3064, 0.6723], ["O", "1a", 0.38, 0.765, 0.9008], ["O", "1a", 0.3903, 0.3806, 0.3547], ["O", "1a", 0.4218, 0.5147, 0.8283], ["O", "1a", 0.435, 0.8064, 0.5441], ["O", "1a", 0.4711, 0.9401, 0.0113], ["O", "1a", 0.4835, 0.5479, 0.463], ["O", "1a", 0.4993, 0.0225, 0.6772], ["O", "1a", 0.5331, 0.4926, 0.0715], ["O", "1a", 0.5507, 0.1605, 0.2992], ["O", "1a", 0.5981, 0.8973, 0.2471], ["O", "1a", 0.6197, 0.1696, 0.99], ["O", "1a", 0.6657, 0.3443, 0.4237], ["O", "1a", 0.6659, 0.7208, 0.8728], ["O", "1a", 0.6744, 0.3543, 0.6864], ["O", "1a", 0.6948, 0.666, 0.473], ["O", "1a", 0.7135, 0.9532, 0.885], ["O", "1a", 0.7464, 0.4423, 0.8837], ["O", "1a", 0.7721, 0.3582, 0.1851], ["O", "1a", 0.794, 0.9518, 0.3895], ["O", "1a", 0.8295, 0.919, 0.1256], ["O", "1a", 0.8677, 0.4563, 0.4395], ["O", "1a", 0.8853, 0.8517, 0.6915], ["O", "1a", 0.8933, 0.5984, 0.9853], ["O", "1a", 0.9144, 0.1592, 0.4647], ["O", "1a", 0.9377, 0.1663, 0.8882], ["O", "1a", 0.9681, 0.725, 0.3726], ["O", "1a", 0.9721, 0.4694, 0.679], ["O", "1a", 0.9956, 0.8572, 0.9214]], "relaxed_in": "r²SCAN+U+rVV10 (U = 1 eV on V)", "starting_structure": "a calculated one from the Alexandria database"}, "values": {"mean_charges_e": {"V": 2.22, "O": -0.95}, "charges_of_unlike_sites_e": {"V1": 2.09, "V2": 2.09, "V3": 2.09, "V4": 2.28, "V5": 2.28, "V6": 2.29, "V7": 2.29, "V8": 2.29, "V9": 2.3, "V10": 2.09, "V11": 2.09, "V12": 2.09, "V13": 2.29, "V14": 2.29, "V15": 2.28, "V16": 2.29, "V17": 2.29, "V18": 2.29, "O1": -1.18, "O2": -0.72, "O3": -1.15, "O4": -0.62, "O5": -1.15, "O6": -1.15, "O7": -0.63, "O8": -1.16, "O9": -1.16, "O10": -0.63, "O11": -1.16, "O12": -0.66, "O13": -1.16, "O14": -0.67, "O15": -1.16, "O16": -1.16, "O17": -0.67, "O18": -0.74, "O19": -1.17, "O20": -1.17, "O21": -0.74, "O22": -1.18, "O23": -0.74, "O24": -1.15, "O25": -0.64, "O26": -1.15, "O27": -1.16, "O28": -0.63, "O29": -1.16, "O30": -1.16, "O31": -0.62, "O32": -1.16, "O33": -0.65, "O34": -1.16, "O35": -1.16, "O36": -0.65, "O37": -1.17, "O38": -0.65, "O39": -0.72, "O40": -1.18, "O41": -0.71, "O42": -1.18}, "mean_basin_volumes_Å3": {"V": 7.5, "O": 16.1}}, "ground_state": {"method": "r²SCAN+U+rVV10", "program": "our DFT code", "energy_above_hull_meV_per_atom": 125, "magnetic_order": "ferrimagnetic"}, "notes_on_the_results": {"notes": ["The basins leave out 4% of the cell, where the density is under 0.001 electrons per bohr³.", "The remaining notes are on the crystal's structure and ground state.", "The crystal's relaxation moved far from the starting structure.", "The crystal's relaxation began in space group P31c with 60 atoms in the primitive cell, and didn't keep that symmetry.", "Another structure of this formula, one from the Materials Project in space group C2/c, lies 118 meV per atom below the crystal."]}, "run_times": {"this_property": ["Our DFT code, r²SCAN+U+rVV10 single point with Bader charges (60 atoms, 4×4×4 k-mesh, spin-polarised): 15 min on 16 vCPUs (Intel Xeon)."]}}